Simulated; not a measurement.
{"formula": "CoCl2", "space_group": "R-3m", "property": "relaxed structure and ground state", "method": {"name": "r²SCAN+D3", "program": "dft", "in_general": "The crystal is relaxed with density functional theory in a plane-wave PAW code, using r²SCAN+D3, with spin. That is r²SCAN, a meta-GGA functional, with the D3(BJ) correction for dispersion forces. DFT starts from a learned potential's guess (PET-MAD or PET-OMat) where that lies near the starting structure, and from the starting structure too where the guess goes far. A few collinear magnetic orders are tried wherever a moment survives, and the relaxation keeps the starting symmetry unless such an order lowers it. All this is at 0 K, for perfectly ordered crystals, without zero-point energy, spin–orbit coupling or a Hubbard U. D3 adds an attraction between pairs of atoms, whose strength goes by their elements and their numbers of neighbours. It is used with Becke–Johnson damping and without its three-body term. D4 has one, but its pair terms differ too, since they depend on charges and have other fitted numbers. In the binding between layers, chains or molecules, that difference outweighed the triples in about half of 38 crystals that we compared. For some elements the pairs' strength can change abruptly with the number of neighbours, which put steps of up to 75 meV per atom in the energies of their measured crystals as we scaled the cells. Such steps turned up with Cr, Mn, Fe, Co, Ni, Ge, Mo, Tc, Ru, Pd, In, Sn, W, Re, Tl and Pb, though seldom with some of them."}, "notes": ["The dispersion term of r²SCAN+D3 can change abruptly with an atom's number of neighbours. As we scaled measured crystals' cells, this put steps of up to 15 meV per atom in the energies of some with Co. We didn't check this crystal or its elements' references for such a step. One could make its cell and energy wrong."], "caution": "Some of these results are doubtful; see the notes after them.", "values": {"volume_Å3_per_atom": 20.59, "density_g_per_cm3": 3.49, "formation_energy_eV_per_atom": -1.064, "band_gap_eV": 1.53, "least_direct_gap_eV": 1.61, "magnetic_order": "antiferromagnetic", "net_spin_moment_μB_per_formula_unit": 0.0, "largest_atomic_spin_moment_μB": 2.6}, "structure": {"cell": {"a": 3.529, "c": 17.187}, "sites": [["Co", "3a", 0, 0, 0], ["Cl", "6c", 0, 0, 0.2564]], "relaxed_in": "r²SCAN+D3", "starting_structure": "a measured one from the Crystallography Open Database", "before_relaxation": {"space_group": "R-3m", "cell": {"a": 3.543, "c": 17.431}, "sites": [["Co", "3a", 0, 0, 0], ["Cl", "6c", 0, 0, 0.25]]}}, "measured": ["Measured at an unlisted temperature: a = 3.543 Å and c = 17.431 Å (Zeitschrift für Kristallographie 88, 136, 1934; COD 1011293). Cells that old were often given in kX units, and so may be 0.2% too short. The relaxed volume is 2.2% smaller. In the measured cell, the relaxed fractional coordinates put every atom within 0.12 Å of its measured place."], "notes_on_the_results": {"notes": ["Relaxed CoCl₂: space group R-3m, 3 atoms in the primitive cell, 20.59 Å³ per atom, 3.49 g/cm³", "Neighbours: Co has 6 Cl at 2.43 Å [CoCl₆ octahedron, angles 87 to 93°]. Cl has 3 Co at 2.43 Å. The shortest Co–Co distance is 3.53 Å.", "The strongest bonds, judged by their lengths, form layers, and the shortest contact between those is Cl–Cl at 3.70 Å.", "DFT ends in this structure both from the starting structure and from a learned potential's guess.", "Formation energy: −1.064 eV per atom, from ferromagnetic fcc Co (space group Fm-3m; r²SCAN+D3 puts this form 24 meV per atom lower than hcp Co) and Cl₂ molecules.", "D3's coefficients for Co aren't steady in this crystal. As its lengths go from 85% to 102%, their change moves D3's energy by 13.5 meV per atom, by the program s-dftd3. In our tests of HSE06+D3, crystals in which it moved by over 8 meV per atom typically came out 2% larger in volume than in r²SCAN+rVV10, and others 3% smaller. So this cell and its energy may be false.", "Magnetism: antiferromagnetic, with no net moment. Spins are parallel out to 3.53 Å, and opposed in all of the Co–Co pairs at 6.08 Å and in none at 6.11 Å. The spins form alternating (001) layers, 5.7 Å apart. The moments within atomic spheres, whose radii are about 0.4 of each atom's shortest bond and so grow with it, are Co ±2.60, Cl ±0.14 μB.", "This is the lowest state found from eight collinear starts. On the structure relaxed from parallel spins, rougher runs with fewer k-points give the states these energies in meV per Co, by the share of Co–Co pairs that are opposed: this order (none at 3.53 Å, all at 6.09 Å and none at 6.11 Å), −1.8; parallel, 0; 1/3 at 3.53 Å, 5/6 at 6.09 Å and 2/3 at 6.11 Å, +2.9; 2/3 at 3.53 Å, 1/3 at 6.09 Å and 1/3 at 6.11 Å, +8.7. With each relaxed and with the full k-points, this state lies 1.7 meV per Co below parallel spins. The list leaves out further states, from +9.3 up.", "Band gap (r²SCAN+D3): 1.53 eV, indirect. The least direct gap is 1.61 eV. That is in the zone of the magnetic cell, which is twice as large as the crystal's primitive cell and folds its bands."], "on_the_method": {"caveats": ["D3's coefficients for Co aren't steady in this crystal. As its lengths go from 85% to 102%, their change moves D3's energy by 13.5 meV per atom, by the program s-dftd3. In our tests of HSE06+D3, crystals in which it moved by over 8 meV per atom typically came out 2% larger in volume than in r²SCAN+rVV10, and others 3% smaller. So this cell and its energy may be false.", "D3's coefficients change steeply with this crystal's size, which may have given it a false cell, energy, modulus or magnetic order."]}}, "run_times": {"this_calculation": ["r²SCAN+D3 single point, 12 runs: from 1 s (3 atoms, 108 k-points, light settings) to 16 s (12 atoms, 64 k-points, spin-polarised, light settings) on 4 vCPUs (Intel Xeon), summing to 87 s.", "r²SCAN+D3 relaxation, 4 runs (3 atoms, spin-polarised): from 7 s (196 k-points, 2 steps) to 26 s (196 k-points, 11 steps) on 4 vCPUs (Intel Xeon), summing to 67 s.", "r²SCAN+D3 relaxation (6 atoms, 392 k-points, spin-polarised, 7 steps): 54 s on 16 vCPUs (Intel Xeon).", "r²SCAN+D3 single point with band energies, 2 runs (6 atoms, 392 k-points, spin-polarised): 20 s (bands at 21 k-points) and 24 s (bands at 60 k-points) on 4 vCPUs (Intel Xeon).", "s-dftd3, D3 dispersion energies at several volumes (3 atoms): 1 s on 4 vCPUs (AMD EPYC).", "Together these used 28 vCPU-minutes."]}}